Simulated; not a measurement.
{"film": "amorphous In–Ga–Zn oxide (In:Ga:Zn = 3:1:2)", "defect": "one or two trapped holes", "series": "Trapped holes in amorphous In–Ga–Zn oxide (In:Ga:Zn = 3:1:2), from site to site", "method": "Plane-wave PAW DFT in our DFT code, at the one k-point (¼, ¼, ¼) and at the film's own fixed lattice. r²SCAN found the structures, with the middle of a smooth cutoff at 330 eV in the searches and then at 540 eV. HSE06, DD-PBE0 and HISS are single points at those structures, at 510 eV. DD-PBE0 has 1/ε∞ = 0.26 of exact exchange, by the film's calculated ε∞, and HISS is a double range-separated hybrid. An even number of electrons was relaxed without spin, and then tested for a lower magnetic state in r²SCAN, but not in the hybrids. \"HSE06, relaxed\" is no single point, but has each structure converged again in HSE06. At each charge DFT relaxed starting structures about the site. Where a first round of those gave a form of the wanted sort, with an even number of electrons, a learned potential proposed more. The lowest form of that sort was taken, which needn't be the lowest in the cell. Where hops were searched, it then settled, step by step, into any lower minimum that it reaches with its charge kept, either over less than 0.2 eV or, if that minimum is no hop away, by a way no higher than its lowest hop. The film wasn't annealed about it. No atom comes or goes, and charge 0 is the perfect film. At +2 two O are bonded, as a peroxide. The first starts lay within about 3.5 Å of the chosen O, and were followed wherever they relaxed to. At +1 one hole is trapped, within 4.2 Å of the chosen O, and may lie on other atoms. A single hole counts as trapped if two atoms have at least 0.45 of its spin in r²SCAN, by Hirshfeld's moments. r²SCAN tends to spread a hole, and to distort the film too little about it. It may find none where a hybrid would, and the hybrids' single points may bind one too weakly. That, or a missed form, would make the correlation energy U too low. So a hole was also relaxed in HSE06 directly, with the metals pushed back from one O near the defect, and the spin set there. It began from r²SCAN's lowest minimum, or from the form with no hole, and r²SCAN's starts may include its result. In \"HSE06, relaxed\", levels and comparisons between sites take the lower of the two forms, unless that hole went over 4.2 Å away. Where it's over 0.1 eV the lower, those comparisons leave out the other methods' values that involve this charge, as a film's means always do. They leave out those values in every method where HSE06's hole didn't stay at the defect, and r²SCAN's lies over 0.2 eV above one that spread or went elsewhere. A formation energy has the Fermi level at the same method's conduction edge and has Kumagai and Oba's correction for a charge's images. A level (q/q′) is the Fermi level at which those charges' lowest forms tie. Unless they say otherwise, levels are counted from the same method's conduction edge in the perfect cell, with its atoms at rest, so a positive one is in the band. The valence edge is that cell's highest filled level, and a level under it means that the holes would rather be in the band. Two charges' forms may lie at different places, and what is calculated from both then includes the energy of that move. The edges are from a 2×2×2 mesh through Γ. Electrons that spread over more than a quarter of the atoms are the band's, and give no value. Atoms' charges and spins, lengths and harmonic wavenumbers are r²SCAN's, the last with all but the defect's own atoms held. A free energy adds the ideal gases, those atoms' modes and an O₂'s spin states, less the chosen O's three modes for each O of the film that those atoms include or replace, and no other change in the film's vibrations or edges. To see whether the glass itself had relaxed, each of r²SCAN's forms was undone and relaxed, which can miss a gain. A form one hop away wasn't, and may include one. It's the end of a hop that was recorded, and others may end lower. In, Ga and Zn count as bonded to O, F or N within 2.65, 2.35 and 2.5 Å, and to Cl within 0.35 more. Two anions are bonded within 2.1 Å, or 2.3 with Cl. A metal's count of O leaves out an added O₂. Its bond to O is broken or made if it passes that length by 0.15 Å on both sides. Coordinates are in Å from the middle of the defect's anions, or from the O that has most of a lone hole, as are a form's distances to the chosen site and to other forms. The film's change leaves out any atom that is added or taken out, with its bonds.", "film's_making": "The film is modelled by 7 cubic, periodic and stoichiometric cells of 168 atoms, with no surface and no hydrogen of their own. A learned potential cooled each from a melt, at 10 K/ps from 1,900 to 700 K, at no pressure. 1 more of this film's cells was dropped for beginning to crystallise. r²SCAN relaxed the cells to zero pressure, though a cube keeps a shear stress of about 1 GPa, and aged them: it put a vacancy (neutral, and +2) or a proton at each O, or a hydride beside each metal atom, relaxed, undid that and relaxed again, and kept any form that was over 0.04 eV lower with no O–O or metal–metal bond. A wider search can still find lower ones. A sputtered or ALD film isn't made so, and its structure may differ.", "known_errors": "At 30 sites of ten such defects in three compositions, r²SCAN's search was repeated with up to twice the starts and other random shakes. Of their 55 forms, 51 kept their energy within 0.05 eV. The other four differed by 0.3 to 0.5 eV (20 to 35% of r²SCAN's mean gap), two each way, so a search can miss a lower form. In cells four times as large, relaxed again in r²SCAN at the lower cutoff and with no new search, 55 formation energies moved by 0.13 eV, and 39 levels by 0.12 (root mean squares; both about 9% of that gap). Those of charged added O, of two holes and of two trapped electrons moved by up to 0.5. One lone hole spread further there. At the same structures, 16 r²SCAN levels differed in VASP by 0.04 eV, and 47 formation energies by 0.08 (root mean squares; 3 and 6% of that gap). From each method's conduction edge, 27 two-electron levels of added O, and of N, F or Cl in an O's place, lay on average 0.60 eV higher in r²SCAN than in the RPA with G₀W₀'s edge, and 0.42 higher in HSE06 (20 and 14% of G₀W₀'s gap). DD-PBE0's and HISS's differed from the RPA's by 2 and 4% of it (root mean squares).", "lab_check": "No energy or level of this defect in an amorphous film was compared with a measurement, so those and their trends with composition are unchecked. We found no sound measured energy of a peroxide of In, Ga or Zn. In crystals, the enthalpies of making Li₂O₂, SrO₂ and BaO₂ from their metals' oxides and O₂ were compared with measured ones, at 298 K and with r²SCAN's harmonic modes. HSE06's were too high by 0.29 eV for each added O (a root mean square; 49% of their size), which misses our bar of 0.2 eV, DD-PBE0's by 49%, HISS's by 41% and r²SCAN's by 27%. HSE06's changes between metals were off by 17% of the measured changes, within our bar of 50%. In crystalline β-Ga₂O₃ a spin resonance is put down to a hole that traps itself on one O, though that is disputed. r²SCAN's search found none there, which is a miss. HSE06's direct relaxation was added after that, and so doesn't count, but traps one, with its level 0.14 eV (3% of the gap) over the valence edge. HSE06's gap of amorphous InGaZnO₄ is 21% under measured ones, and DD-PBE0's and HISS's are 8 to 9% over.", "cell": {"atoms": "In36 Ga12 Zn24 O96", "side_Å": 12.89, "film's_density_g/cm³": 6.19}, "site": "cell 7, site 142, an O that was chosen for having the largest share of its cell's highest filled level in r²SCAN", "that_O_in_the_perfect_film": {"its_metals_(and_how_many_O_each_has)": "Zn at 1.86 Å (4 O), Zn at 1.92 Å (4 O), Zn at 1.96 Å (4 O)", "Bader_charge_e": -1.26, "electron's_potential_energy_over_the_mean_at_O_eV": 0.8, "atoms_within_3.5_Å_of_it_xyz": "O 0.00 0.00 0.00; Zn 1.64 0.75 -0.44; Zn -0.70 1.43 1.08; Zn 0.43 -1.83 -0.54; O -2.32 0.29 1.44; O 1.03 -1.24 -2.29; Zn -3.02 -0.04 -0.42; O 0.56 -0.72 2.92; O 2.56 0.96 1.55; O -2.30 -1.07 -1.89; O -0.69 3.10 0.00; O 2.12 -2.36 0.56; In -0.71 -0.60 -3.15; O -0.56 1.56 -2.94; O 1.86 2.46 -1.42; Zn 1.00 -2.43 2.20; Ga 1.39 0.86 3.02"}, "cell's_gap_eV": {"r²SCAN": 1.17, "HSE06": 2.23, "DD-PBE0": 3.02, "HISS": 3.18, "HSE06, relaxed": 2.19}, "calculated_static_permittivity_in_the_correction": 13.9, "charges": [{"charge": "+2", "starting_structures": "49, of which 3 shared their charge with a band, or had no bond to hold it", "it_is": "a peroxide ion", "bonds": ["O–O at 1.501 Å"], "its_anions": [{"atom": "O", "its_metals_(and_how_many_O_each_has)": "Ga at 1.96 Å (4 O), Zn at 2.11 Å (4 O)", "Bader_charge_e": -0.72}, {"atom": "O", "its_metals_(and_how_many_O_each_has)": "Zn at 1.89 Å (4 O), Zn at 2.03 Å (4 O)", "Bader_charge_e": -0.71}], "from_the_chosen_site_Å": 2.26, "film's_change": {"furthest_move": "O by 1.57 Å", "move_over_0.5_Å": "1 O and 2 Zn", "bonds_broken": "2 Zn–O", "bonds_made": "2 Zn–O"}, "atoms_within_3.5_Å_xyz": "O 0.62 0.13 0.40; O -0.62 -0.13 -0.40; Ga -0.43 -0.04 2.05; Zn -0.14 -0.30 -2.22; Zn -2.36 0.82 0.05; Zn 1.65 1.90 -0.08; O -1.09 -1.68 1.78; O -1.70 1.30 1.82; In 2.31 -1.83 -0.47; O 1.75 -0.85 -2.27; O 0.16 1.56 -2.74; O 0.23 3.23 -0.26; Zn -0.66 -3.28 0.77; Ga -0.70 2.88 -1.79", "its_own_atoms'_wavenumbers_cm⁻¹": [831, 581, 463, 298, 247, 182], "formation_energy_eV": {"r²SCAN": 2.33, "HSE06": 2.52, "DD-PBE0": 3.2, "HISS": 3.3, "HSE06, relaxed": 2.62}, "of_which_the_images'_correction_in_r²SCAN_eV": 0.38}, {"charge": "+1", "starting_structures": "11", "atoms_with_at_least_0.1_of_the_hole's_spin": [{"atom": "O", "its_metals_(and_how_many_O_each_has)": "Zn at 1.92 Å (5 O), Zn at 2.02 Å (4 O), Zn at 2.10 Å (4 O)", "Bader_charge_e": -0.89, "spin": 0.64}, {"atom": "O", "its_metals_(and_how_many_O_each_has)": "Ga at 1.82 Å (4 O), Zn at 1.93 Å (4 O), In at 2.08 Å (5 O)", "Bader_charge_e": -1.18, "spin": 0.22, "from_the_first_Å": 2.44}], "from_the_chosen_site_Å": 0.4, "film's_change": {"furthest_move": "O by 0.44 Å", "bonds_made": "1 Zn–O"}, "atoms_within_3.5_Å_xyz": "O 0.00 0.00 0.00; Zn 1.53 0.81 -0.83; Zn -0.89 1.63 0.78; Zn 0.38 -1.84 -0.93; O 0.38 -0.52 2.35; O 0.88 -0.72 -2.42; O -2.47 0.47 1.06; O 2.45 1.10 1.19; O 2.00 -2.26 0.21; Zn 0.87 -2.32 1.84; Ga 1.28 1.04 2.64; In -1.64 -0.86 2.66; O -2.32 -0.90 -2.15; Zn -3.21 0.13 -0.79; O -0.84 3.18 -0.37; O -0.11 2.30 2.49; O -1.06 -2.72 1.85", "formation_energy_eV": {"r²SCAN": 1.11, "HSE06": 1.45, "DD-PBE0": 1.79, "HISS": 1.87, "HSE06, relaxed": 1.49}, "of_which_the_images'_correction_in_r²SCAN_eV": 0.11, "the_hole_as_it_relaxed_in_HSE06_directly,_with_that_method's_lengths_and_spins": {"atoms_with_at_least_0.1_of_the_hole's_spin": [{"atom": "O", "its_metals_(and_how_many_O_each_has)": "Zn at 1.95 Å (5 O), Zn at 2.05 Å (4 O), Zn at 2.17 Å (4 O)", "spin": 0.77}, {"atom": "O", "its_metals_(and_how_many_O_each_has)": "Ga at 1.81 Å (4 O), Zn at 1.93 Å (4 O), In at 2.06 Å (5 O)", "spin": 0.15, "from_the_first_Å": 2.44}], "from_the_chosen_site_Å": 0.37, "from_the_other_charges'_forms_Å": {"+2": 2.1}, "film's_change": {"furthest_move": "O by 0.45 Å", "bonds_broken": "1 Zn–O", "bonds_made": "1 Zn–O"}, "formation_energy_eV": {"HSE06, relaxed": 1.49}}}], "between_the_charges'_forms_in_r²SCAN_Å": {"+2 and +1": 2.1}, "levels_from_the_conduction_edge_eV": {"(+2/0)": {"r²SCAN": -1.16, "HSE06": -1.26, "DD-PBE0": -1.6, "HISS": -1.65, "HSE06, relaxed": -1.31}, "(+2/+1)": {"r²SCAN": -1.21, "HSE06": -1.07, "DD-PBE0": -1.41, "HISS": -1.43, "HSE06, relaxed": -1.13}, "(+1/0)": {"r²SCAN": -1.11, "HSE06": -1.45, "DD-PBE0": -1.79, "HISS": -1.87, "HSE06, relaxed": -1.49}}, "those_levels_over_the_valence_edge_eV": {"(+2/0)": {"r²SCAN": 0.01, "HSE06": 0.97, "DD-PBE0": 1.42, "HISS": 1.53, "HSE06, relaxed": 0.88}, "(+2/+1)": {"r²SCAN": -0.04, "HSE06": 1.16, "DD-PBE0": 1.61, "HISS": 1.75, "HSE06, relaxed": 1.06}, "(+1/0)": {"r²SCAN": 0.06, "HSE06": 0.78, "DD-PBE0": 1.23, "HISS": 1.31, "HSE06, relaxed": 0.7}}, "correlation_energy_U,_the_second_electron's_level_less_the_first's_eV": {"r²SCAN": 0.1, "HSE06": -0.37, "DD-PBE0": -0.38, "HISS": -0.44, "HSE06, relaxed": -0.36}, "notes": ["In r²SCAN the level (+2/+1) is under the valence edge, so that charge's holes would rather be in the band."], "note_on_the_runs": "A run of rough relaxations has up to four, with the time of all and the steps of the longest.", "run_times": ["rough r²SCAN relaxations of a search, in our DFT code, 32 runs (168 atoms): 147 to 1,773 s each on 4 vCPUs (AMD EPYC, Intel Xeon).", "relaxations with a learned potential, and not DFT (168 atoms): 7 s on one shared H100.", "r²SCAN relaxation and single point, in our DFT code, 2 runs (168 atoms): 202 to 288 s each on 8 vCPUs (AMD EPYC).", "single points in HSE06, DD-PBE0, HISS, with the search for lower states, in our DFT code, 2 runs (168 atoms): 39 to 93 s each on one H100.", "HSE06 relaxation and single point, in our DFT code, 3 runs (168 atoms): 23 to 48 s each on one H100.", "r²SCAN force constants by finite differences, in our DFT code, 2 runs (168 atoms): 208 to 354 s each on 8 vCPUs (AMD EPYC).", "r²SCAN relaxation and single point, in our DFT code (168 atoms): 12 s on one H200.", "rough r²SCAN relaxations of a search, in our DFT code (168 atoms): 68 s on 8 vCPUs (AMD EPYC).", "single points in HSE06, DD-PBE0, HISS, with the search for lower states, in our DFT code (168 atoms): 41 s on one H200.", "HSE06 relaxation and single point, in our DFT code (168 atoms): 31 s on one H200.", "single points in r²SCAN, HSE06, DD-PBE0, HISS, with the search for lower states, in our DFT code (168 atoms): 132 s on one H200.", "single points in HSE06, with the search for lower states, in our DFT code (168 atoms): 43 s on one H200."]}